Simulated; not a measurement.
{"formula": "SrAlSi", "space_group": "P-6m2", "property": "relaxed structure and formation energy", "method": {"name": "r²SCAN", "program": "dft", "known_error": "On alloys and other crystals with few anions or none in our tests, it missed measured formation enthalpies by 0.05 eV per atom and volumes by 1.5% on average."}, "notes": ["A learned potential took the relaxation's first steps, and DFT finished it. No distortion of lower symmetry was looked for, except any that an order of spins or orbitals brings, so the crystal may be unstable against one.", "The hull is built from a list of measured and predicted phases of these elements, in the same method. Most of those were relaxed by a learned potential and then loosely by DFT, which in a few left the potential's cell as it was.", "The states at the Fermi level are averaged over about 0.1 eV.", "The formation energy is relative to fcc Sr (ferromagnetic in r²SCAN, unlike the real metal; the moments lower it by about 8 meV per atom), fcc Al and diamond Si.", "The relaxed crystal is itself among the listed phases, one from the Materials Project."], "caution": "Some of these results are doubtful; see the notes after them.", "structure": {"cell": {"a": 4.257, "c": 4.763}, "sites": [["Sr", "1a", 0, 0, 0], ["Al", "1d", "1/3", "2/3", 0.5], ["Si", "1f", "2/3", "1/3", 0.5]], "relaxed_in": "r²SCAN", "before_relaxation": {"source": "a calculated one from the Materials Project", "space_group": "P-6m2", "cell": {"a": 4.25, "c": 4.779}, "sites": [["Sr", "1a", 0, 0, 0], ["Al", "1d", "1/3", "2/3", 0.5], ["Si", "1f", "2/3", "1/3", 0.5]]}}, "values": {"formation_energy_eV_per_atom": -0.466, "energy_above_hull_meV_per_atom": 0, "cohesive_energy_eV_per_atom": 3.82, "band_gap_eV": 0.0, "states_at_fermi_level_per_eV_per_atom": 0.39, "unenhanced_sommerfeld_coefficient_mJ_per_K2_per_mol_of_atoms": 0.91, "density_g_per_cm3": 3.17, "volume_Å3_per_atom": 24.92, "magnetic_order": "none", "dimensions_of_bonding": 3, "is_polar": false, "nearest_neighbours_Å": {"Al–Si": 2.46, "Sr–Si": 3.42}, "neighbours": {"Sr": "6 Si at 3.42 Å and 6 Al at 3.42 Å", "Al": "3 Si at 2.46 Å and 6 Sr at 3.42 Å", "Si": "3 Al at 2.46 Å and 6 Sr at 3.42 Å"}, "lowest_mixture_of_other_formulas": [{"formula": "Sr3Al2Si2", "space_group": "Immm", "share_of_atoms": 0.583, "formation_energy_eV_per_atom": -0.483, "structure_is_from": "the Materials Project"}, {"formula": "SrAl2Si2", "space_group": "P-3m1", "share_of_atoms": 0.417, "formation_energy_eV_per_atom": -0.357, "structure_is_from": "the Materials Project"}], "energy_above_that_mixture_meV_per_atom": -36}, "measured": ["Measured on SrAlSi (phase not stated): Sommerfeld coefficient 1.8 mJ/(K²·mol of atoms).", "Measured on SrAlSi (phase not stated): band gap 0 eV (a metal, no gap)."], "notes_on_the_results": {"notes": ["Another structure of this formula, one built by analogy with a form of CaAlSi, in space group P6_3/mmc, lies 3 meV per atom above the crystal, which counts as a tie, and has nearly the same volume.", "No lower state came from starting with parallel or opposed spins."]}, "run_times": {"relaxation_and_ground_state": ["r²SCAN single point, 7 runs: from 1 s (3 atoms, 8×8×8 k-mesh, light settings) to 66 s (6 atoms, 256 k-points, spin-polarised, light settings) on 4 vCPUs, summing to 1.8 min.", "r²SCAN relaxation (3 atoms, 648 k-points, 3 steps): 14 s on 4 vCPUs (AMD EPYC).", "r²SCAN relaxation (3 atoms, 3,584 k-points, 4 steps): 7 s on 16 vCPUs (AMD EPYC).", "r²SCAN single point with band energies (3 atoms, 648 k-points, bands at 248 k-points): 5 s on 4 vCPUs (AMD EPYC).", "Together these used 10 vCPU-minutes."]}}